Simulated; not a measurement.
{"formula": "Tl2ZrCl5F", "space_group": "I4mm", "property": "orbital make-up of the electronic states", "method": {"name": "r²SCAN+rVV10, with Löwdin's projections of the states", "program": "our DFT code", "known_error": "In our tests on 61 crystals, our DFT code and VASP agreed within 0.05 eV on a centre and 1 point on a share nine times in ten, but another choice of orbitals often changes a share by 10 to 60% of itself, and typically moves a centre by 0.1 eV, or by 0.3 for an early metal's d and 0.7 for a metal's p."}, "notes": ["Our DFT code projects the states on free atoms' orbitals, made orthogonal by Löwdin's method, and our own script averages over energy, so counts and shares are approximate.", "A shell's centre is the mean energy of the middle 80% of its filled states, over all its element's atoms, and its marks are the means around their 10% and 90% points. Its count includes its share of the bonds, so a formally empty shell has one too.", "What a shell has below the lowest energy that is counted, as in the 2s bands of N, O and F, is left out, so its count can be short.", "Energies are from the valence-band top, and states are counted down to −12 eV, or −17 for Tl 6s. A shell may have gaps between its marks, so its centre is a mean and needn't be a level. Weight in a distant band can pull a mark far out, and the centre too.", "The shares of the highest filled and the lowest empty state are means over any states that are degenerate with them. Those within 0.3 eV can differ, since a flatter band nearby can outweigh that state.", "The rest of the states lies in shells that aren't named, such as most elements' outer s, or in no orbital, as between the atoms. Most metals' empty p shells aren't projected on, so their neighbours' counts and shares take in part of that weight.", "These states are calculated without spin–orbit coupling, which would split Tl 6p.", "The remaining notes are on the crystal's structure and ground state.", "The gap of a halide in r²SCAN+rVV10 is typically 25 to 35% too narrow, by our tests."], "values": {"filled_shells": {"Tl 6s": {"electrons_per_atom": 2.0, "centre_eV": -2.7, "lower_mark_eV": -4.1, "upper_mark_eV": -0.5}, "Tl 6p": {"electrons_per_atom": 0.5, "centre_eV": -2.09, "lower_mark_eV": -3.5, "upper_mark_eV": -0.8}, "Zr 4d": {"electrons_per_atom": 1.9, "centre_eV": -2.9, "lower_mark_eV": -4.1, "upper_mark_eV": -1.2}, "Cl 3p": {"electrons_per_atom": 5.4, "centre_eV": -1.51, "lower_mark_eV": -3.1, "upper_mark_eV": -0.4}, "F 2p": {"electrons_per_atom": 5.5, "centre_eV": -3.51, "lower_mark_eV": -4.1, "upper_mark_eV": -2.0}}, "shares_within_0.3_eV_of_the_valence_band_top_percent": {"Cl 3p": 90, "Tl 6s": 7, "Tl 6p": 1, "the rest": 1}, "shares_within_0.3_eV_of_the_conduction_band_bottom_percent": {"Zr 4d": 78, "Cl 3p": 12, "Tl 6p": 7, "the rest": 3}, "shares_of_the_highest_filled_state_percent": {"Cl 3p": 63, "Tl 6s": 36, "the rest": 1}, "shares_of_the_lowest_empty_state_percent": {"Zr 4d": 82, "Tl 6p": 8, "Cl 3p": 7, "the rest": 3}}, "structure": {"cell": {"a": 7.05, "c": 9.457}, "sites": [["Tl", "4b", 0, 0.5, 0], ["Zr", "2a", 0, 0, 0.2542], ["Cl", "2a", 0, 0, 0.9927], ["Cl", "8c", 0.2485, 0.2485, 0.247], ["F", "2a", 0, 0, 0.4603]], "relaxed_in": "r²SCAN+rVV10", "starting_structure": "a calculated one from the Alexandria database"}, "ground_state": {"method": "r²SCAN+rVV10", "program": "our DFT code", "energy_above_hull_meV_per_atom": 41, "magnetic_order": "none"}, "run_times": {"this_property": ["Our DFT code, r²SCAN+rVV10 single point with density of states (9 atoms, 5×5×5 k-mesh, 11×11×11 k-mesh for the density of states): 27 s on 16 vCPUs (Intel Xeon)."]}}